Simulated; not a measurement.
{"formula": "Ca2MgZn", "space_group": "P4/mmm", "property": "plasma frequency and Fermi velocity", "method": {"name": "r²SCAN", "program": "The DFT code and BoltzTraP2 26.3.1", "known_error": "In our tests on 28 metals, its plasma frequencies missed the measured ones by 13% in the median and were mostly too high, most of all in the magnets Fe and FeSn, at 1.7 and 2.6 times the measured."}, "notes": ["BoltzTraP2 interpolated the bands from 441 irreducible k-points. The sums over the Fermi surface are at 300 K, without spin–orbit coupling. The plasma frequency is Drude's, unscreened. All electrons are taken to have one mean free path λ, which isn't calculated. Correlations that make electrons heavier are left out."], "structure": {"cell": {"a": 5.365, "c": 3.851}, "sites": [["Ca", "2e", 0, 0.5, 0.5], ["Mg", "1a", 0, 0, 0], ["Zn", "1c", 0.5, 0.5, 0]], "relaxed_in": "r²SCAN", "starting_structure": "a calculated one from the Alexandria database"}, "values": {"plasma_frequency_eV": 5.58, "rms_fermi_velocity_1e5_m_per_s": 6.92, "resistivity_times_mean_free_path_1e-16_ohm_m2": 11.6, "lowest_plasma_frequency_eV": 5.24, "highest_plasma_frequency_eV": 5.74, "resistivity_times_mean_free_path_along_best_axis_1e-16_ohm_m2": 11.3, "resistivity_times_mean_free_path_along_worst_axis_1e-16_ohm_m2": 12.2}, "ground_state": {"method": "r²SCAN", "program": "dft", "energy_above_hull_meV_per_atom": 62, "magnetic_order": "none"}, "notes_on_the_results": {"notes": ["The plasma frequency is 5.74 eV in the ab plane and 5.24 along c, with a root mean square of 5.58. On their own k-mesh, these sums have 0.69 states per eV and atom at the Fermi level.", "The resistivity times λ is 11.3 × 10⁻¹⁶ Ω m² in the ab plane and 12.2 along c, with a harmonic mean of 11.6.", "The remaining notes are on the crystal's structure and ground state.", "Another structure of this formula, one from Alexandria in space group Cmcm, lies 50 meV per atom below the crystal."]}, "run_times": {"this_property": ["r²SCAN single point with band energies, 5 runs (4 atoms, 384 k-points): from 11 s (bands at 180 k-points) to 21 s (bands at 320 k-points) on 4 vCPUs (Intel Xeon), summing to 75 s.", "BoltzTraP2, band interpolation and Boltzmann transport, 3 runs (4 atoms, 4 bands): from 6 s (80 irreducible k-points) to 7 s (441 irreducible k-points) on 4 vCPUs (AMD EPYC), summing to 20 s.", "Together these used 6.3 vCPU-minutes."]}}